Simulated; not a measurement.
{"series": "Exchange of hydroxide, oxide or water for C₃H₇NO₃, to give M(IV) with 1 × L-serinate, at a net charge of 0", "what_changes": "the element M", "about": "These values are gathered from the members' own records, and the series may have further members that aren't given here. A pair of members is compared in the methods that have both. The methods disagree on it if two put it in opposite orders, each by more than any stated margin, and it's otherwise too close to tell if one is within that margin. Signs are counted likewise. A percentage is null where the mean size is within the margin. Agreement between methods doesn't show that they're right.", "quantities": [{"quantity": "log₁₀ K of exchange, with 12 outer waters", "methods_and_checks": ["Single points in def2-TZVPD and SMD water, with any CCSD(T) in a local approximation (DLPNO) and near its basis limit, on B3LYP-D4's structures and vibrations of the lowest forms that a learned potential proposed, at 25 °C. Any CCSD(T) has ωB97M-V's outer waters. All methods share their arrangements, which scatter by about 6 kJ/mol a solute, so small differences between members may be chance. We found too few measured constants of this sort to check it. As a rough guide, this is the check of our binding constants. Against 553 binding constants that were measured, or follow from measured constants, ωB97M-V's values with 12 outer waters were 2.5 powers of ten off on average (50% of their mean size), with a mean error of +1.8.", {"for": ["Ti"], "about": "The local approximation can err more for a metal's oxo ions than for other species. On seven such reactions it was within 0.04 eV of canonical CCSD(T) for four, and off by 1.0, 2.2 and 2.3 powers of ten for the rest, the last being for HMnO₄'s pKa with no outer waters, which it puts at −2.0 against the canonical −4.3 (about 50% off)."}], "members": [{"member": "Ti", "note": "[Ti(OH)₄(H₂O)₂] + C₃H₇NO₃ ⇌ [Ti(C₃H₆NO₃)(OH)₃(H₂O)] + 2 H₂O.", "ωB97M-V": 7.8, "PBE0-D3(BJ)": 8.3, "r²SCAN-D4": 6.4, "CCSD(T)": 8.6}, {"member": "Zr", "note": "[Zr(OH)₄(H₂O)₂] + C₃H₇NO₃ ⇌ [Zr(C₃H₆NO₃)(OH)₃(H₂O)₂] + H₂O.", "ωB97M-V": 2.6, "PBE0-D3(BJ)": 1.8, "r²SCAN-D4": 0.4}, {"member": "Hf", "note": "[Hf(OH)₄(H₂O)₂] + C₃H₇NO₃ ⇌ [Hf(C₃H₆NO₃)(OH)₃(H₂O)] + 2 H₂O.", "ωB97M-V": 4.9, "PBE0-D3(BJ)": 5.7, "r²SCAN-D4": 4.5, "CCSD(T)": 5.1}], "agreement": {"margin": 0.5, "all methods": {"on_each_member's_sign": {"agree": 2, "disagree": 0, "too_close_to_tell": 1}, "on_each_pair's_order": {"agree": 3, "disagree": 0}}, "PBE0-D3(BJ) against ωB97M-V": {"on_each_member's_sign": {"agree": 3, "disagree": 0}, "on_each_pair's_order": {"agree": 3, "disagree": 0}, "mean_difference": 0.167, "mean_absolute_difference_as_percent_of_the_mean_size": 13.7, "mean_absolute_difference_in_changes_between_members_as_percent_of_their_mean_size": 30.8}, "r²SCAN-D4 against ωB97M-V": {"on_each_member's_sign": {"agree": 2, "disagree": 0, "too_close_to_tell": 1}, "on_each_pair's_order": {"agree": 3, "disagree": 0}, "mean_difference": -1.33, "mean_absolute_difference_as_percent_of_the_mean_size": 26.1, "mean_absolute_difference_in_changes_between_members_as_percent_of_their_mean_size": 34.6}, "CCSD(T) against ωB97M-V": {"on_each_member's_sign": {"agree": 2, "disagree": 0}, "on_each_pair's_order": {"agree": 1, "disagree": 0}, "mean_difference": 0.5, "mean_absolute_difference_as_percent_of_the_mean_size": 7.9, "mean_absolute_difference_in_changes_between_members_as_percent_of_their_mean_size": 20.7}}}, {"quantity": "log₁₀ K of exchange, with no outer waters", "methods_and_checks": ["Single points in def2-TZVPD and SMD water, with any CCSD(T) in a local approximation (DLPNO) and near its basis limit, on B3LYP-D4's structures and vibrations of the lowest forms that a learned potential proposed, at 25 °C. Each species' form was chosen by ωB97M-V, allowing for outer waters, and so needn't be its lowest without them, or in another method. We found too few measured constants of this sort to check it. As a rough guide, this is the check of our binding constants. Against 553 binding constants that were measured, or follow from measured constants, ωB97M-V's values with no outer waters were 9.3 powers of ten off on average (185% of their mean size), with a mean error of +9.3.", {"for": ["Ti"], "about": "The local approximation can err more for a metal's oxo ions than for other species. On seven such reactions it was within 0.04 eV of canonical CCSD(T) for four, and off by 1.0, 2.2 and 2.3 powers of ten for the rest, the last being for HMnO₄'s pKa with no outer waters, which it puts at −2.0 against the canonical −4.3 (about 50% off)."}], "members": [{"member": "Ti", "note": "[Ti(OH)₄(H₂O)₂] + C₃H₇NO₃ ⇌ [Ti(C₃H₆NO₃)(OH)₃(H₂O)] + 2 H₂O.", "ωB97M-V": 8.5, "PBE0-D3(BJ)": 8.9, "r²SCAN-D4": 7.5, "LC-ωPBE-D3(BJ)": 9.5, "CCSD(T)": 9.3}, {"member": "Zr", "note": "[Zr(OH)₄(H₂O)₂] + C₃H₇NO₃ ⇌ [Zr(C₃H₆NO₃)(OH)₃(H₂O)] + 2 H₂O.", "ωB97M-V": 6.5, "PBE0-D3(BJ)": 7.0, "r²SCAN-D4": 5.6, "LC-ωPBE-D3(BJ)": 7.4, "CCSD(T)": 7.0}, {"member": "Hf", "note": "[Hf(OH)₄(H₂O)₂] + C₃H₇NO₃ ⇌ [Hf(C₃H₆NO₃)(OH)₃(H₂O)] + 2 H₂O.", "ωB97M-V": 3.8, "PBE0-D3(BJ)": 4.2, "r²SCAN-D4": 3.4, "LC-ωPBE-D3(BJ)": 4.4, "CCSD(T)": 4.0}], "agreement": {"margin": 0.5, "all methods": {"on_each_member's_sign": {"agree": 3, "disagree": 0}, "on_each_pair's_order": {"agree": 3, "disagree": 0}}, "PBE0-D3(BJ) against ωB97M-V": {"on_each_member's_sign": {"agree": 3, "disagree": 0}, "on_each_pair's_order": {"agree": 3, "disagree": 0}, "mean_difference": 0.433, "mean_absolute_difference_as_percent_of_the_mean_size": 6.9, "mean_absolute_difference_in_changes_between_members_as_percent_of_their_mean_size": 2.1}, "r²SCAN-D4 against ωB97M-V": {"on_each_member's_sign": {"agree": 3, "disagree": 0}, "on_each_pair's_order": {"agree": 3, "disagree": 0}, "mean_difference": -0.767, "mean_absolute_difference_as_percent_of_the_mean_size": 12.2, "mean_absolute_difference_in_changes_between_members_as_percent_of_their_mean_size": 12.8}, "LC-ωPBE-D3(BJ) against ωB97M-V": {"on_each_member's_sign": {"agree": 3, "disagree": 0}, "on_each_pair's_order": {"agree": 3, "disagree": 0}, "mean_difference": 0.833, "mean_absolute_difference_as_percent_of_the_mean_size": 13.3, "mean_absolute_difference_in_changes_between_members_as_percent_of_their_mean_size": 8.5}, "CCSD(T) against ωB97M-V": {"on_each_member's_sign": {"agree": 3, "disagree": 0}, "on_each_pair's_order": {"agree": 3, "disagree": 0}, "mean_difference": 0.5, "mean_absolute_difference_as_percent_of_the_mean_size": 8.0, "mean_absolute_difference_in_changes_between_members_as_percent_of_their_mean_size": 12.8}}}, {"quantity": "the product's shortest bond from the centre to that ligand, in Å", "methods_and_checks": ["B3LYP-D4 in C-PCM water, with no outer waters. Each species' form was chosen by ωB97M-V, allowing for outer waters, and so needn't be its lowest without them, or in another method."], "members": [{"member": "Ti", "note": "In [Ti(C₃H₆NO₃)(OH)₃(H₂O)].", "B3LYP-D4": 2.023}, {"member": "Zr", "note": "In [Zr(C₃H₆NO₃)(OH)₃(H₂O)].", "B3LYP-D4": 2.162}, {"member": "Hf", "note": "In [Hf(C₃H₆NO₃)(OH)₃(H₂O)].", "B3LYP-D4": 2.047}]}]}